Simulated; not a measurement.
{"title": "Selective deposition: Ru(tmm)(CO)₃ [tricarbonyl(trimethylenemethane)ruthenium] on a layer of the inhibitor SiMe₃(NMe₂) [(dimethylamino)trimethylsilane] on Si₀.₅Ge₀.₅(100), with OH on each dimer's Si and H on its Ge, on alternate sides of the row", "layer": {"each_molecule_binds_by": "SiMe₃(NMe₂) + H* → SiC₃H₉* + C₂H₇N", "molecules_in_the_full_cell": 4, "molecules_per_nm2": 3.3, "note": "The layer is taken as given here, whether or not it would form and last at a process's temperature."}, "notation": "A star marks what is bound to the surface, and an inhibitor's group is written as its formula in square brackets.", "series": [{"series": "Selective deposition: Ru(tmm)(CO)₃ [tricarbonyl(trimethylenemethane)ruthenium] on a layer of SiMe₃(NMe₂) [(dimethylamino)trimethylsilane] on each surface", "what_changes": "the surface"}, {"series": "Selective deposition: each precursor on a layer of SiMe₃(NMe₂) [(dimethylamino)trimethylsilane] on Si₀.₅Ge₀.₅(100), with OH on each dimer's Si and H on its Ge, on alternate sides of the row", "what_changes": "the precursor"}, {"series": "Selective deposition: Ru(tmm)(CO)₃ [tricarbonyl(trimethylenemethane)ruthenium] on a layer of each inhibitor on Si₀.₅Ge₀.₅(100), with OH on each dimer's Si and H on its Ge, on alternate sides of the row", "what_changes": "the inhibitor"}], "method": {"slab": "The slab was cut from the bulk crystal, with 7 atomic layers and an H-capped back. The lowest 2 layers and their H are held. The best arrangements from annealing with the learned potential PET-MAD-S were at most 0.01 eV lower in DFT. Learned potentials proposed the layer's packing. For this record DFT relaxed all but the 32 held atoms of the slab's 132 (Ge₂₈Si₃₂C₁₂H₅₆O₄), in a periodic cell of 11.07 by 11.07 Å at 90° (1.22 nm²) that is 32.5 Å high. Those atoms and that height are the full layer's.", "dft": "Plane-wave PAW DFT, with a cutoff of 540 eV (around which the plane waves fade out), a 2×2 mesh of k-points shifted from Γ by 0.5 and 0.5 of a step, Gaussian smearing of 0.01 eV and a dipole correction. Each gas is one molecule in a box, at the same cutoff. Structures were converged on r²SCAN+rVV10's own forces, to 0.05 eV/Å, or at worst 0.1, unless a doubt says otherwise, by our optimiser, in which a learned potential only chooses the next point. Each energy is then a single point with a search for lower electronic states, magnetic ones included. The values in HSE06-D3(BJ), optB88-vdW, rev-vdW-DF2 and ωB97M-V are such single points on r²SCAN+rVV10's structures, and not those methods' own minima or saddles.", "search": "The structures were proposed by the potential PET-MAD (PET-MAD-S 1.6, learned from r²SCAN without spin), with D3(BJ) added. For binding, the whole precursor was dropped on the layer from up to 32 starts, and the lowest were briefly annealed with the layer. A reaction's own start counts as bound too, unless the potential's way in to it has a hump that would hinder it. A lower start behind such a hump is noted, or listed as a reaction if it binds by over 1.8 eV. Each search's energies count from the lowest, in DFT, of a few forms of the layer alone, among them any lower one that it had itself made. These reactions were searched, unless a note says otherwise: the sort that is fastest on the clean face and up to two others, at the roomiest places that the layer leaves, and the likeliest of a few sorts of attack on the inhibitor. For each, the precursor was lowered into the layer from up to 32 starts, held with its bonds half made, and annealed. The lowest structures were climbed to saddles, or scanned along those bonds. Where the top was low, the precursor was also drawn back out by stages, to look for a higher point on its way in. DFT then converged the best path's top and its products, but didn't follow the path between them. A saddle has a negative curvature in DFT along the reacting bonds, and may have soft unstable motions besides. Where none was reached, the top is a structure that springs held, without the springs' energy, which can lie above or below the true saddle. Where the way in has a top too, the values are for the one whose free energy at 500 K is estimated to be higher, and each rate takes whichever is higher by its own method and temperature. Where DFT's top came out low enough for the way in to matter, that way was searched again, and its hump is given if DFT has it over 0.1 eV above the top. A second learned potential also annealed some of the best structures, and its structure is used where DFT found that clearly lower. A lower pose or path, or another reaction altogether, may exist.", "states": "All of these are r²SCAN+rVV10's, unless a key names another method. An atom's number is its place in the cell, and a bonded neighbour is any atom within about 1.3 times the sum of the covalent radii, which at a saddle can be a mere contact. Energies count from the surface before the step, with any arriving gas far away. Bader's charges are left out where their basins were doubtful, and on a slab with covalent bonds between like atoms, where their signs can mislead. Löwdin's are on another scale, and are too positive by the electrons that their orbitals miss, as their mean shows. A slab's gap and edges are those of the whole thin slab at its k-points, surface states and underside included, so they aren't the material's own. Those points omit Γ, so they can overstate even the slab's gap, and serve only to compare states. The dipole is the whole cell's, and is positive where its positive end is on top. The room above a site is the mean distance to the inhibitors' nearest heavy atom from points 1.5, 3 and 4.5 Å above it, each counted up to 6 Å. Positions are those of the precursor and the atoms that hold it, with the vacuum along +z.", "rates": "Rates are by transition-state theory, from each named method's energies on r²SCAN+rVV10's structures, with a value for each temperature. The spread is the range of the methods' logarithms. rev-vdW-DF2 and optB88-vdW are close kin, so their agreement shows little. Gases are ideal, with their translation, rigid rotation, symmetry number and spin. Estimated vibrations come from a rule of ours, which turns a gas's rigid motions into soft vibrations and is fitted to calculated ones, so their prefactors are only typical ones. On 919 calculated states, most of them outside that fit, it misses the free energy's thermal part by 12% on average (about 13-fold in a rate at 280 °C), and by far more with bulky ligands, so it's shifted to match a like calculated state where there is one. For a bulky precursor that is bonded or reacting on an insulator's layer, that shift instead comes from fits of ours to how tightly its structure is held, made on about 4,000 calculated states. With each face left out in turn, they miss those states' thermal part by 5% on average (about threefold in a rate at 250 °C). They're less sure in the most crowded states, and at a top that is no saddle. Every site is taken to cover 0.2 nm², to match the calculated one, to ignore its neighbours and to trap each molecule that strikes it while it's empty. Desorption follows from that by detailed balance. “At once” marks a constant over kT/h, about 10¹³ s⁻¹, where this theory fails and no spread is given. A reaction's rate is how fast an unreacted site is converted for good, if that were its only reaction. A product can fall back until its by-product leaves, or until a further step uses it up, which is assumed to take a second. Only the time that a site spends unreacted is counted, so a rate can exceed that step's. The rate includes the wait for a molecule, so it can't exceed the collisions, and methods that all reach that limit may still differ on the barrier. Tunnelling, other conformers and a weakly bound molecule's free gliding are left out, so the spread isn't the whole error. These are single steps on an ideal face, and not rates of growth."}, "known_errors": ["This method's transition states missed our check against measurements: r²SCAN+rVV10 put 18 of 19, mostly of small molecules on silicon and metals, lower against the gas than experiments do, and was off by 0.38 eV on average (76% of their mean size, or 3.7 decades in a rate at 250 °C), and rev-vdW-DF2 by 0.30 eV (59%). A second check judged r²SCAN+rVV10's mean errors by pass marks that we fixed beforehand. Its measurements are mostly of small molecules, and its desorptions mostly of weakly bound ones, near 200 K. The 55 free-energy barriers to desorption from metals were 22% off, mostly too high, which passes, but is no better than guessing one value for all (rev-vdW-DF2 was 30% off, mostly too low, and misses). Without Au and Ag r²SCAN+rVV10's error is 32%, which would miss. The 31 on bare oxides and graphite were 18% off, which passes (rev-vdW-DF2 was 29% off, and misses). The 20 prefactors of desorption were 1.5 decades off, mostly too high, which only just passes, but is no better than guessing one value for all. The 16 free-energy barriers to a first reaction on metals were 26% off, mostly too low, which misses (rev-vdW-DF2 was 26% off, mostly too low, and misses). The 14 free-energy barriers to a layer's decomposition on metals were 51% off, mostly too high, which misses, and is no better than guessing one value for all (rev-vdW-DF2 was 50% off, and misses). The worst was four times too high, in a perfect layer that left its fragments no free site, and 3 more layers gave no value. The 10 chances that a precursor reacts at a collision were 4.2 decades off, too high in 8, which misses, and is no better than guessing one value for all (rev-vdW-DF2 was 4.0 decades off, too high in 8, and misses). About half of those references are our estimates from the dose that saturates a face, whereas the calculation is for its best site. The 12 chances that H₂ or CH₄ reacts at a collision with a metal were 1.6 decades off, too high in 12, which passes (rev-vdW-DF2 was 1.0 decades off, too high in 10, and passes). The 43 full layers' densities were 27% off, which misses. On metals the outcome was right for 42 of 43 molecules that react on heating, and 18 of 27 that leave whole, which misses. Another 5 of its slowest cases hadn't ended. No rate was checked for a precursor of Mo, Ru or Hf, on a native oxide, or for any precursor on a layer.", "The layer is one packing in a small periodic cell, on an ideal slab, and a missing molecule repeats in every cell. A real layer has a range of gaps, and boundaries and dirt, and can spread aside to make room. A co-reactant can also change it, as by hydrolysing a silane's remaining ligands. So these numbers don't say whether a real film grows. No barrier in a layer has been checked against a measurement.", "Forty cases on layers were searched again, from another seed and with twice the effort. In r²SCAN+rVV10, 76 bound states moved by 0.06 eV on average (5% of the binding), and three were lower by 0.2 to 0.9 eV. 126 reactions' tops moved by 0.15 eV (13% of their mean distance from the gas's level): 12 were lower by 0.2 to 1.3 eV, and 14 higher by 0.2 to 1.0. So the fastest rate at 250 °C moved over a hundredfold on 17 of 75 faces. Both searches share their potentials and their rules for sites, and can miss the same path.", "Outside the rates, energies are electronic ones, extrapolated to no smearing, with no zero-point, thermal or entropy terms and no spin–orbit coupling. They hold for this slab and coverage, and the slab's size wasn't varied for this case.", "These are calculated steps on ideal slabs, and no forecast of whether or where a film grows, even where the methods agree. A rule that we built on such steps called 22 of 50 published cases of selective deposition rightly (44%), where always saying “no selectivity” gets 25."], "doubts": ["The alloy is one random arrangement, with each layer half Ge and every dimer Si–Ge, whereas Ge gathers at a real face."], "on_the_full_layer": {"the_layer_alone": {"room_above_the_roomiest_site_Å": 2.9, "loewdin_charges_e": {"mean of all atoms": 0.03}, "gap_eV": {"r²SCAN+rVV10": 1.51, "HSE06-D3(BJ)": 1.92}, "band_edges_from_the_vacuum_eV": {"r²SCAN+rVV10": {"highest_filled": -4.34, "lowest_empty": -2.84}, "HSE06-D3(BJ)": {"highest_filled": -4.59, "lowest_empty": -2.67}}, "dipole_e_Å": 0.47}, "binding": {"value": {"quantity": "adsorption energy of the whole precursor, which is negative where it binds", "eV": {"r²SCAN+rVV10": -0.48, "HSE06-D3(BJ)": -0.48, "optB88-vdW": -0.62, "rev-vdW-DF2": -0.41, "ωB97M-V": -0.53}, "agreement": "The slab's 5 methods with dispersion agree on the sign, and span 0.21 eV, or 44% of r²SCAN+rVV10's value."}, "held_by": "no bond or hydrogen bond, going by distances", "shortest_distances_Å": {"its H to an inhibitor's H": 2.33}, "height_of_its_Ru_above_the_undisturbed_layer's_highest_heavy_atom_Å": 3.1}, "reactions": [{"sort": "addition of the face's Ge–H to its tmm ligand and its Ru", "equation": "Ge–H* + Ru(tmm)(CO)₃ → Ge–Ru(CO)₃(tmm·H)*"}, {"sort": "loss of its CO to the gas", "equation": "Ru(tmm)(CO)₃ → Ru(tmm)(CO)₂* + CO"}], "not_searched": ["The layer leaves no site for addition of the face's O–H to its tmm ligand and its Ru.", "No attack on the inhibitor was searched, since none of the usual sorts suits it and this precursor."], "rates": {"celsius": [150, 250, 350], "gas_pressure_Pa": 10, "log10_collisions_with_a_site_per_second": [4.2, 4.2, 4.1], "the_whole_molecule": {"vibrations": "estimated", "entropy_of_adsorption_J_per_mol_K_at_250_C_and_1_bar": -184, "desorption": {"log10_rate_constant_per_second": {"r²SCAN+rVV10": ["at once", "at once", "at once"], "rev-vdW-DF2": ["at once", "at once", "at once"], "optB88-vdW": [11.4, 12.6, "at once"], "HSE06-D3(BJ)": ["at once", "at once", "at once"], "ωB97M-V": [12.5, "at once", "at once"]}}, "log10_share_of_sites_taken_if_it_did_not_react": {"r²SCAN+rVV10": [-8.9, -9.8, -10.4], "rev-vdW-DF2": [-9.8, -10.5, -11.0], "optB88-vdW": [-7.2, -8.5, -9.3], "HSE06-D3(BJ)": [-9.0, -9.9, -10.5], "ωB97M-V": [-8.3, -9.4, -10.0], "spread": [2.6, 2.0, 1.7]}}, "reactions": [{"equation": "Ge–H* + Ru(tmm)(CO)₃ → Ge–Ru(CO)₃(tmm·H)*"}, {"equation": "Ru(tmm)(CO)₃ → Ru(tmm)(CO)₂* + CO"}]}}, "on_the_layer_with_one_molecule_missing": {"the_layer_alone": {"room_above_the_roomiest_site_Å": 3.8, "loewdin_charges_e": {"mean of all atoms": 0.03}, "gap_eV": {"r²SCAN+rVV10": 1.51, "HSE06-D3(BJ)": 1.92}, "band_edges_from_the_vacuum_eV": {"r²SCAN+rVV10": {"highest_filled": -4.42, "lowest_empty": -2.91}, "HSE06-D3(BJ)": {"highest_filled": -4.66, "lowest_empty": -2.74}}, "dipole_e_Å": 0.42}, "binding": {"value": {"quantity": "adsorption energy of the whole precursor, which is negative where it binds", "eV": {"r²SCAN+rVV10": -0.57, "HSE06-D3(BJ)": -0.59, "optB88-vdW": -0.74, "rev-vdW-DF2": -0.46}, "agreement": "The slab's 4 methods with dispersion agree on the sign, and span 0.28 eV, or 49% of r²SCAN+rVV10's value."}, "held_by": "no bond or hydrogen bond, going by distances", "shortest_distances_Å": {"its H to an inhibitor's H": 2.15}, "height_of_its_Ru_above_the_undisturbed_layer's_highest_heavy_atom_Å": 1.0}, "reactions": [{"sort": "addition of the face's O–H to its tmm ligand and its Ru", "equation": "O–H* + Ru(tmm)(CO)₃ → O–Ru(CO)₃(tmm·H)*"}, {"sort": "addition of the face's Ge–H to its tmm ligand and its Ru", "equation": "Ge–H* + Ru(tmm)(CO)₃ → Ge–Ru(CO)₃(tmm·H)*"}, {"sort": "loss of its CO to the gas", "equation": "Ru(tmm)(CO)₃ → Ru(tmm)(CO)₂* + CO"}], "not_searched": ["No attack on the inhibitor was searched, since none of the usual sorts suits it and this precursor."], "rates": {"celsius": [150, 250, 350], "gas_pressure_Pa": 10, "log10_collisions_with_a_site_per_second": [4.2, 4.2, 4.1], "the_whole_molecule": {"vibrations": "estimated", "entropy_of_adsorption_J_per_mol_K_at_250_C_and_1_bar": -184, "desorption": {"log10_rate_constant_per_second": {"r²SCAN+rVV10": [12.1, "at once", "at once"], "rev-vdW-DF2": ["at once", "at once", "at once"], "optB88-vdW": [10.0, 11.5, 12.5], "HSE06-D3(BJ)": [11.9, 13.0, "at once"]}}, "log10_share_of_sites_taken_if_it_did_not_react": {"r²SCAN+rVV10": [-7.9, -9.0, -9.7], "rev-vdW-DF2": [-9.2, -10.0, -10.6], "optB88-vdW": [-5.8, -7.3, -8.3], "HSE06-D3(BJ)": [-7.6, -8.8, -9.6], "spread": [3.4, 2.7, 2.3]}}, "reactions": [{"equation": "O–H* + Ru(tmm)(CO)₃ → O–Ru(CO)₃(tmm·H)*"}, {"equation": "Ge–H* + Ru(tmm)(CO)₃ → Ge–Ru(CO)₃(tmm·H)*"}, {"equation": "Ru(tmm)(CO)₃ → Ru(tmm)(CO)₂* + CO"}]}}, "run_times": ["annealing of the layer with the learned potential PET-MAD and D3(BJ), 2 runs (120 to 132 atoms): 343 to 360 s each on 16 vCPUs (AMD EPYC).", "search for the precursor's poses on the layer with the learned potential PET-MAD and D3(BJ), 2 runs (137 to 149 atoms): 613 to 1,018 s each on 16 vCPUs (AMD EPYC, Intel Xeon).", "search for the precursor's reaction in the layer with the learned potential PET-MAD and D3(BJ), 5 runs (137 to 149 atoms): 1,660 to 2,954 s each on 16 vCPUs (AMD EPYC, Intel Xeon).", "r²SCAN+rVV10 relaxation of a molecule in the DFT code, with the learned potential PET-MAD choosing the steps, 2 runs (2 to 17 atoms): 14 to 42 s each on 8 vCPUs (AMD EPYC).", "r²SCAN+rVV10 single point of a molecule in the DFT code, with a search for lower electronic states, 2 runs (2 to 17 atoms): 18 to 45 s each on 8 vCPUs (AMD EPYC).", "r²SCAN+rVV10 relaxation, with the learned potential PET-MAD choosing the steps, 15 runs (120 to 149 atoms): 32 to 364 s each on 16 vCPUs (AMD EPYC, Intel Xeon).", "anneals by molecular dynamics, and relaxations with a learned potential, and not DFT, 7 runs (137 to 149 atoms): 65 to 188 s each on one shared H100.", "r²SCAN+rVV10 single point, with a search for lower electronic states, 12 runs (120 to 149 atoms): 149 to 730 s each on 16 vCPUs (AMD EPYC, Intel Xeon).", "r²SCAN+rVV10 held relaxation, with the learned potential PET-MAD choosing the steps, 3 runs (137 to 149 atoms): 134 to 270 s each on 16 vCPUs (AMD EPYC, Intel Xeon).", "rev-vdW-DF2 single point, with a search for lower electronic states, 2 runs (120 to 132 atoms): 105 to 334 s each on 16 vCPUs (AMD EPYC, Intel Xeon).", "optB88-vdW single point, with a search for lower electronic states, 2 runs (120 to 132 atoms): 104 to 528 s each on 16 vCPUs (AMD EPYC, Intel Xeon).", "HSE06-D3(BJ) single point, with a search for lower electronic states, 2 runs (120 to 132 atoms): 656 to 757 s each on 16 vCPUs (AMD EPYC).", "ωB97M-V single point, with a search for lower electronic states (132 atoms): 2,773 s on 16 vCPUs (AMD EPYC).", "rev-vdW-DF2 single point of a molecule in the DFT code, with a search for lower electronic states, 2 runs (2 to 17 atoms): 12 to 36 s each on 8 vCPUs (AMD EPYC).", "optB88-vdW single point of a molecule in the DFT code, with a search for lower electronic states, 2 runs (2 to 17 atoms): 10 to 38 s each on 8 vCPUs (AMD EPYC).", "HSE06-D3(BJ) single point of a molecule in the DFT code, with a search for lower electronic states (17 atoms): 16 s on one H200.", "ωB97M-V single point of a molecule in the DFT code, with a search for lower electronic states (17 atoms): 24 s on one H200.", "rev-vdW-DF2 single points on 3 structures in the DFT code, with a search for lower electronic states (149 atoms): 308 s on 16 vCPUs (AMD EPYC).", "optB88-vdW single points on 3 structures in the DFT code, with a search for lower electronic states (149 atoms): 404 s on 16 vCPUs (AMD EPYC).", "HSE06-D3(BJ) single points on 3 structures in the DFT code, with a search for lower electronic states (149 atoms): 2,347 s on 16 vCPUs (AMD EPYC).", "a run of the DFT code that needed more memory (149 atoms): 1,369 s on 16 vCPUs (AMD EPYC).", "ωB97M-V single points on 3 structures in the DFT code, with a search for lower electronic states (149 atoms): 6,224 s on 32 vCPUs (AMD EPYC).", "r²SCAN+rVV10 search for a saddle in the DFT code, with the learned potential PET-MAD choosing the steps, 3 runs (137 atoms): 423 to 567 s each on 16 vCPUs (AMD EPYC, Intel Xeon).", "HSE06-D3(BJ) single point of a molecule in the DFT code, with a search for lower electronic states (2 atoms): 11 s on 8 vCPUs (AMD EPYC).", "rev-vdW-DF2 single points on 7 structures in the DFT code, with a search for lower electronic states (137 atoms): 698 s on 16 vCPUs (AMD EPYC).", "optB88-vdW single points on 7 structures in the DFT code, with a search for lower electronic states (137 atoms): 535 s on 16 vCPUs (AMD EPYC).", "HSE06-D3(BJ) single points on 7 structures in the DFT code, with a search for lower electronic states (137 atoms): 15,135 s on 16 vCPUs (Intel Xeon).", "search for the precursor's way in between the inhibitors with the learned potential PET-MAD and D3(BJ) (137 atoms): 515 s on 16 vCPUs (AMD EPYC)."]}